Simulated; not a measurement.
{"formula": "KMgF3", "space_group": "Pm-3m", "property": "point defect", "of": {"defect": "Al on Mg's site"}, "method": {"name": "r²SCAN supercell at one k-point, searched from several starting structures in PBEsol, corrected for its size, and set against HSE06's band edges", "program": "VASP 6.6.1, with our DFT code for the band edges and the permittivity, and pydefect 0.10.1 for the correction"}, "notes": ["Charges from +1 to −1 were calculated, in a supercell of 60 atoms whose images lie 9.8 Å apart. There, at one mean-value k-point, away from Γ, VASP relaxed ten defect structures with PBEsol, and then, with r²SCAN, the best at each charge that the defect held. A relaxation stops, often at its first step in the second functional, once it is predicted to gain under 4 meV more in the first or 8 meV in the second, and that gain is counted. One that runs out of steps may have up to 50 meV left. The size correction (after Kumagai and Oba) uses a static permittivity of 6.2.", "The remaining notes are on the crystal's structure and ground state.", "The gap of a halide in r²SCAN is typically 25 to 35% too narrow, by our tests."], "caution": "Some of these results are doubtful; see the notes after them.", "structure": {"cell": {"a": 3.981}, "sites": [["K", "1a", 0, 0, 0], ["Mg", "1b", 0.5, 0.5, 0.5], ["F", "3c", 0, 0.5, 0.5]], "relaxed_in": "r²SCAN", "starting_structure": "a measured one from the Crystallography Open Database"}, "values": {"host_band_gap_eV": 9.61, "stable_charges": [1, 0], "further_charges_may_be_stable": true, "transition_levels": [{"charges": "+1/0", "above_valence_band_eV": null, "below_conduction_band_eV": null}], "formation_energy_with_fermi_level_at_valence_band_top_eV": {"+1": -6.3, "0": null, "-1": 12.65}, "formation_energy_with_fermi_level_in_mid_gap_eV": -1.5, "growth_for_these_energies": {"favours_the_defect": "most", "chemical_potentials_from_elements_at_0_K_eV": {"Al": 0.0, "Mg": -1.16}, "in_equilibrium_with": ["elemental Al", "solid K₂AlF₅ (structure by analogy)", "solid KMgAlF₆ (structure by analogy)"]}, "unpaired_electrons": {"+1": 0, "0": 1}}, "ground_state": {"method": "r²SCAN", "program": "our DFT code", "energy_above_hull_meV_per_atom": 0, "magnetic_order": "none"}, "notes_on_the_results": {"notes": ["Aligned by the mean electrostatic potential, HSE06's valence-band top lies 1.09 eV below r²SCAN's, and its conduction-band bottom 0.22 eV above r²SCAN's, whose gap is 8.30 eV with the supercell's settings. Unless it is said below, a deep level stays put while those edges move, so its depth changes by that edge's shift.", "It isn't known whether the defect can turn negative.", "At a charge of +1, it has 6 F at 1.84 Å, where Mg had 6 F at 1.99 Å. At a charge of 0 the defect has the localised electron. 42% of its orbital is on one Al, with 29% in all on three F nearby. The Al's 6 bonds to F, of 1.84 Å, lengthen by between 0.05 and 0.35 Å.", "The following capture's numbers are only for information, and aren't settled, since the energy of one of its two charges isn't. At a charge of 0 the defect can capture a hole from the valence-band top, which frees 8.45 eV. The atoms then move, by 3.6 amu^½ Å in mass-weighted distance, and give 3.22 eV to phonons, so the emission peaks at 5.22 eV. Of that relaxation, 0.72 eV is the correction for the cell's size, mostly for the ions' polarisation beyond it. The motion and its forces are only those within the cell. By the forces that set off that motion, the phonons' mean energy is 48 meV, and so the Huang–Rhys factor is 67. That makes the band 0.93 eV wide at half its height in the cold, and 1.09 eV at 300 K. The two states' parabolas cross 2.1 eV up, which is the classical barrier to capture without light. Any error in HSE06's gap passes into these energies.", "At a charge of 0 the electron is loosely trapped. In our tests such ones came out up to 1.1 eV deeper than in HSE06, so that charge's energy and levels aren't settled.", "These numbers aren't settled, and are only for information. With the Fermi level at the valence-band top, the formation energy came out at 2.14 eV at a charge of 0. A localised carrier's energy is from an orbital of the distorted cell without it, and moves with its band edge from r²SCAN to HSE06. Counted from the valence-band top, the runs put the level (+1/0) at 8.45 eV.", "F₂ is taken as no richer than at 1000 K and 1 bar, and all else is at 0 K. With the Fermi level less than 6.30 eV above the valence-band top its energy is below zero, so it would form until it had pushed the Fermi level back.", "Only the nearest neighbours are listed, so longer bonds may be left out. HSE06 often makes so wide a gap too narrow, by a few tenths of an eV or, in the widest, by over 2 eV, so levels may lie further from one edge or both than is given, and one just inside the true gap may be missed. The edges' error also passes into the formation energies of charged states, and of those with a shallow or localised carrier."], "on_the_method": {"known_error": "Twenty donors' levels were 0.15 eV from measured ones on average, but the seven deeper than 0.1 eV were 0.4 off and the worst 1.4; formation energies were 0.5 eV off for Schottky and Frenkel pairs, nearly all in halides, and a like calculation of neutral oxygen vacancies was 0.8 eV off."}}, "run_times": {"this_property": ["Our DFT code, r²SCAN single point (5 atoms, 128 k-points): 5 s on 4 vCPUs (AMD EPYC).", "Our DFT code, HSE06 single point with band energies (5 atoms, 5×5×5 k-mesh, bands at 1 k-point): 14 s on 16 vCPUs (AMD EPYC).", "Our DFT code, r²SCAN single point with band energies (5 atoms, 250 k-points, bands at 4 k-points): 5 s on 4 vCPUs (AMD EPYC).", "Our DFT code, r²SCAN DFPT Γ-point phonons, permittivity and Born charges with their ground state (5 atoms, 128 k-points, further k-points of its own for the field's response): 13 s on 4 vCPUs (AMD EPYC).", "pydefect, finite-size charge corrections, 15 runs: 2 to 3 s each on 4 vCPUs (AMD EPYC), summing to 38 s.", "Its runs, timed or not, include those on the perfect crystal, and any on an element, but not those behind its hull of competing phases."]}}